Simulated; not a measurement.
{"material": "amorphous SiO₂/largely crystalline HfO₂ with an oxide layer of 75% Pm and 25% W", "family": "dipole layers between amorphous silica and largely crystalline hafnia", "design": {"dopant": "W", "codopant": "Pm", "share": 75}, "added_cations_1e14_per_cm2": {"Pm": 5.44, "W": 1.81}, "method": "Learned potentials made this structure. NEP89 quenched the two films, and PET-MAD relaxed them, and then, with every mass set to 25 u, melted the middle of the stack at 5000 K, held it at 3200 K for 4.5 ps, cooled it to 1400 K in 9 ps and then to 100 K, and relaxed it. r²SCAN in our DFT code at 500 eV (PAW, Γ point, dipole correction) then relaxed it for up to 12 steps, towards 0.12 eV/Å. Atoms tagged 0 stayed where the potentials put them, and those tagged 2 moved as one body. The undoped stacks' and crystalline oxides' values were calculated beforehand in our DFT code, with the same PAW files. A threshold shift is the vacuum step of a blank, which is the same stack with a layer of HfO₂, less this stack's. The learned potential is poor for open 4f shells, so it melted La in place of Pm, and only the DFT relaxation tells the two apart. There Pm is trivalent, with its 4f electrons held in the core, so their levels are left out of the gap.", "check_against_measurements": "This method missed its check: for six elements, differences between mean shifts were 0.32 V off, where 0.25 was allowed and predicting no change gives 0.44. That supports a large change's direction, and not its size. The other quantities are unchecked. No measured shift was compared for Pm. No measured shift was compared for W.", "limits": "There is no silicon channel, gate metal or fixed charge, and the layer was put at the interface by hand. The potentials have no explicit long-range electrostatics. PET-MAD's energies favour large dipoles more than r²SCAN's do, so it probably exaggerates differences between layers. The slab's free faces can set its gap. The melt's height is fixed by an assumed volume for each oxide, which the added thickness mostly repeats.", "note": "This is one small glass. Its step scatters from glass to glass by 0.6 to 1.2 V, depending on the layer, so only the mean of many is a prediction. A state's shares are as our DFT code divides it among the atoms, and another division would give other shares.", "caution": "Some of these results are doubtful; see the notes after them.", "zero_of_the_shifts": "The blank only adds HfO₂ to HfO₂, which should shift nothing, yet its vacuum step lies 0.26 ± 0.05 V from that of the stack with no layer, for an unknown cause. So the zero of these shifts is unsure by about that much, and those from the blank were mostly more negative than the measured ones.", "threshold_shift_of_all_cells_V": {"mean": -0.418, "standard_error": 0.075, "cells": 128, "mean_from_the_stack_with_no_layer": -0.153}, "r2SCAN": {"vacuum_step_hafnia_less_silica_eV": -0.303, "slab_gap_eV": 2.907, "highest_filled_state_shares": {"O": 0.95, "Si": 0.0, "Hf": 0.05, "Pm": 0.0, "W": 0.0}, "lowest_empty_state_shares": {"O": 0.42, "Si": 0.0, "Hf": 0.04, "Pm": 0.01, "W": 0.53}, "threshold_shift_V": -0.799, "largest_force_left_eV_per_angstrom": 0.091, "dopants": {"Pm": {"effective_coordination_number": 5.83, "oxygen_bond_angstrom": 2.373, "share_of_its_oxygens_on_Si": 0.56, "share_of_its_oxygens_on_Hf": 0.4}, "W": {"effective_coordination_number": 4.66, "oxygen_bond_angstrom": 1.838, "share_of_its_oxygens_on_Si": 0.0, "share_of_its_oxygens_on_Hf": 0.56}}, "Si_O_Si_bridges": 42, "oxygens_on_one_Si": 12, "O_O_bonds": 0}, "structure_from_the_learned_potentials": {"cell_angstrom": [10.5, 10.5, 30.0], "elements": "O Si O Si O O Si Si O Si O Si O O O O Si O O O O Si Si O O O Si O O O O O Si O O O O Si O O O O Si O O Si Si Si O O O Si O O Si O O O O O O Si Si O O O O O Si Si Si Si O O O O O Hf O Hf O Hf O O O O Hf O O O Hf O O O Hf Hf O O O O O Hf O O O Hf O O O O O Hf Hf Hf Hf Hf Hf O O Hf O O O O Hf Hf O Hf O O Hf O Hf O O O O Hf Hf Hf O O O O O Pm O O O O Pm W Pm O O W O O O O O O O Pm Pm Pm O", "tags": "11000111100000111010100001100110101010001001010000001100100111111111110012121112111122121221121111122122122212211212212221221212222211112212121111111111111111111111111", "positions_angstrom": [[1.361, 9.78, 13.268], [7.302, 3.636, 10.941], [5.775, 4.204, 5.684], [0.482, 7.724, 6.327], [7.397, 4.171, 7.694], [2.99, 3.55, 10.026], [5.758, 9.834, 11.341], [3.995, 5.58, 15.077], [6.212, 3.93, 12.133], [7.151, 4.893, 6.247], [1.87, 5.605, 8.562], [2.647, 4.184, 8.573], [4.549, 8.046, 6.585], [10.038, 4.964, 7.558], [7.526, 5.114, 10.226], [5.61, 6.343, 11.247], [6.48, 6.344, 9.872], [0.224, 9.252, 5.783], [7.59, 7.579, 9.774], [6.677, 8.81, 7.698], [5.578, 0.671, 12.236], [1.114, 0.074, 6.235], [10.056, 5.0, 5.927], [2.691, 8.866, 8.488], [0.391, 0.531, 7.603], [2.169, 5.198, 11.764], [1.286, 6.464, 11.333], [0.072, 7.45, 7.902], [1.223, 1.496, 5.454], [0.654, 3.293, 11.009], [0.018, 1.145, 12.257], [8.544, 4.627, 5.423], [2.795, 8.998, 10.131], [0.797, 4.043, 5.447], [0.708, 8.993, 17.016], [3.434, 2.932, 5.738], [6.744, 10.072, 10.015], [5.918, 7.465, 7.216], [4.088, 4.281, 7.837], [10.306, 6.548, 5.445], [4.091, 3.998, 15.608], [8.363, 1.619, 7.788], [0.286, 5.98, 8.583], [2.72, 2.719, 12.682], [2.669, 10.062, 6.288], [5.859, 5.5, 12.663], [9.507, 0.617, 8.411], [7.537, 9.067, 9.043], [5.611, 6.534, 8.508], [2.092, 7.518, 6.275], [8.942, 9.605, 8.516], [4.738, 3.371, 6.641], [8.662, 3.045, 11.573], [9.777, 1.313, 9.838], [7.131, 2.637, 8.178], [1.788, 3.089, 7.7], [0.04, 6.134, 10.2], [5.706, 2.26, 7.411], [6.842, 6.506, 6.279], [6.616, 8.828, 12.289], [6.838, 2.644, 9.77], [9.994, 2.208, 11.141], [3.487, 3.293, 17.001], [9.764, 9.261, 11.559], [7.117, 6.041, 13.506], [4.308, 9.317, 10.677], [2.483, 6.134, 15.196], [1.704, 10.107, 10.656], [0.591, 10.08, 11.878], [2.196, 3.612, 11.451], [1.808, 2.898, 6.063], [3.081, 8.616, 6.923], [7.4, 4.216, 19.543], [1.93, 9.038, 24.573], [9.415, 3.689, 17.364], [5.431, 9.036, 24.569], [5.102, 6.4, 15.89], [0.513, 6.752, 20.402], [8.599, 9.532, 18.047], [3.682, 2.639, 24.135], [5.458, 5.155, 20.9], [3.798, 0.971, 20.392], [5.88, 9.726, 18.073], [1.982, 2.868, 16.543], [3.684, 4.108, 22.744], [7.183, 4.107, 22.753], [7.848, 6.579, 15.544], [1.94, 6.595, 24.518], [9.098, 5.725, 20.736], [0.18, 4.111, 22.757], [7.18, 2.634, 24.14], [10.257, 2.716, 20.19], [3.278, 0.799, 15.185], [8.93, 6.594, 24.525], [3.667, 5.54, 19.822], [0.071, 0.821, 20.429], [4.616, 2.733, 20.232], [5.435, 10.492, 20.869], [0.597, 8.677, 19.862], [1.934, 3.787, 24.565], [7.185, 1.382, 22.554], [5.567, 7.778, 17.31], [3.689, 6.637, 22.559], [0.173, 1.385, 22.559], [3.324, 4.462, 18.154], [5.434, 5.226, 23.041], [0.178, 9.357, 22.76], [7.184, 6.635, 22.563], [0.2, 5.614, 18.774], [3.679, 9.356, 22.753], [8.929, 3.786, 24.573], [9.387, 4.174, 19.3], [4.423, 0.195, 16.788], [3.682, 7.888, 24.146], [2.096, 8.898, 18.462], [0.18, 7.89, 24.153], [8.931, 5.227, 23.049], [1.948, 0.349, 20.956], [5.432, 1.343, 24.505], [7.181, 7.887, 24.149], [3.68, 1.382, 22.554], [8.896, 10.452, 20.901], [7.183, 9.354, 22.755], [5.432, 6.592, 24.519], [6.517, 2.871, 20.708], [0.179, 2.639, 24.143], [9.987, 10.328, 15.29], [5.432, 10.47, 23.036], [0.183, 6.637, 22.568], [8.929, 9.038, 24.577], [1.929, 10.474, 23.042], [5.428, 3.785, 24.566], [7.127, 10.035, 19.666], [2.46, 7.082, 19.177], [7.668, 2.053, 14.468], [6.9, 8.325, 15.844], [1.929, 1.347, 24.51], [8.929, 10.474, 23.043], [6.953, 6.327, 19.838], [1.934, 5.227, 23.043], [1.95, 5.364, 20.94], [8.927, 1.344, 24.516], [7.277, 6.551, 17.771], [7.367, 8.168, 20.187], [5.792, 0.388, 15.372], [4.975, 2.061, 13.886], [7.278, 1.579, 19.551], [0.454, 6.904, 12.62], [4.49, 2.121, 17.4], [9.781, 6.346, 15.883], [1.355, 1.513, 14.422], [9.812, 10.406, 17.152], [8.697, 7.308, 12.008], [0.398, 0.705, 18.362], [8.708, 1.385, 16.782], [8.588, 3.015, 15.695], [2.286, 7.582, 10.747], [3.674, 8.707, 16.98], [5.065, 6.855, 19.09], [7.512, 4.438, 15.681], [4.508, 5.385, 13.515], [8.84, 7.956, 14.19], [3.211, 0.083, 18.689], [0.684, 8.02, 14.714], [7.523, 9.957, 14.248], [0.905, 4.977, 16.662], [10.108, 3.347, 14.829]]}, "structure_after_r2SCAN": {"cell_angstrom": [10.5, 10.5, 30.0], "elements": "O Si O Si O O Si Si O Si O Si O O O O Si O O O O Si Si O O O Si O O O O O Si O O O O Si O O O O Si O O Si Si Si O O O Si O O Si O O O O O O Si Si O O O O O Si Si Si Si O O O O O Hf O Hf O Hf O O O O Hf O O O Hf O O O Hf Hf O O O O O Hf O O O Hf O O O O O Hf Hf Hf Hf Hf Hf O O Hf O O O O Hf Hf O Hf O O Hf O Hf O O O O Hf Hf Hf O O O O O Pm O O O O Pm W Pm O O W O O O O O O O Pm Pm Pm O", "tags": "11000111100000111010100001100110101010001001010000001100100111111111110012121112111122121221121111122122122212211212212221221212222211112212121111111111111111111111111", "positions_angstrom": [[1.282, 9.773, 13.224], [7.287, 3.657, 10.934], [5.775, 4.204, 5.684], [0.482, 7.724, 6.327], [7.397, 4.171, 7.694], [3.002, 3.574, 10.029], [5.732, 9.843, 11.29], [3.803, 5.538, 14.901], [6.164, 3.942, 12.095], [7.151, 4.893, 6.247], [1.87, 5.605, 8.562], [2.647, 4.184, 8.573], [4.549, 8.046, 6.585], [10.038, 4.964, 7.558], [7.524, 5.137, 10.234], [5.53, 6.344, 11.168], [6.477, 6.354, 9.862], [0.224, 9.252, 5.783], [7.59, 7.589, 9.786], [6.677, 8.81, 7.698], [5.557, 0.668, 12.185], [1.114, 0.074, 6.235], [10.056, 5.0, 5.927], [2.691, 8.866, 8.488], [0.391, 0.531, 7.603], [2.092, 5.22, 11.756], [1.204, 6.484, 11.33], [0.072, 7.45, 7.902], [1.223, 1.496, 5.454], [0.632, 3.316, 10.925], [0.008, 1.159, 12.198], [8.544, 4.627, 5.423], [2.772, 8.998, 10.128], [0.797, 4.043, 5.447], [0.509, 9.137, 16.738], [3.434, 2.932, 5.738], [6.719, 10.094, 9.97], [5.918, 7.465, 7.216], [4.088, 4.281, 7.837], [10.306, 6.548, 5.445], [3.96, 3.948, 15.408], [8.363, 1.619, 7.788], [0.286, 5.98, 8.583], [2.649, 2.727, 12.644], [2.669, 10.062, 6.288], [5.793, 5.524, 12.58], [9.507, 0.617, 8.411], [7.537, 9.067, 9.043], [5.611, 6.534, 8.508], [2.092, 7.518, 6.275], [8.942, 9.605, 8.516], [4.738, 3.371, 6.641], [8.65, 3.059, 11.546], [9.772, 1.33, 9.815], [7.131, 2.637, 8.178], [1.788, 3.089, 7.7], [-0.01, 6.134, 10.183], [5.706, 2.26, 7.411], [6.842, 6.506, 6.279], [6.619, 8.844, 12.218], [6.822, 2.662, 9.763], [9.98, 2.235, 11.104], [3.239, 3.293, 16.77], [9.753, 9.271, 11.424], [7.056, 6.135, 13.354], [4.293, 9.29, 10.655], [2.276, 6.062, 15.006], [1.707, 10.137, 10.627], [0.559, 10.085, 11.816], [2.155, 3.644, 11.422], [1.808, 2.898, 6.063], [3.081, 8.616, 6.923], [7.14, 4.331, 19.234], [1.66, 9.168, 24.252], [9.285, 3.74, 17.049], [5.16, 9.166, 24.248], [4.86, 6.385, 15.731], [0.272, 6.838, 20.071], [8.382, 9.626, 17.748], [3.411, 2.768, 23.814], [5.216, 5.278, 20.616], [3.536, 1.13, 20.066], [5.662, 9.771, 17.8], [1.763, 2.866, 16.23], [3.413, 4.238, 22.423], [6.913, 4.237, 22.432], [7.758, 6.66, 15.404], [1.669, 6.725, 24.196], [8.846, 5.863, 20.395], [-0.09, 4.241, 22.435], [6.91, 2.764, 23.818], [9.909, 2.864, 19.913], [3.214, 0.899, 14.922], [8.66, 6.724, 24.203], [3.426, 5.576, 19.525], [-0.194, 0.982, 20.136], [4.334, 2.918, 19.972], [5.151, 10.622, 20.551], [0.403, 8.763, 19.553], [1.664, 3.917, 24.244], [6.914, 1.512, 22.232], [5.34, 7.839, 17.021], [3.419, 6.766, 22.237], [-0.097, 1.515, 22.237], [2.972, 4.512, 17.848], [5.163, 5.355, 22.72], [-0.092, 9.486, 22.438], [6.913, 6.764, 22.241], [-0.007, 5.688, 18.446], [3.409, 9.486, 22.431], [8.658, 3.915, 24.252], [9.117, 4.304, 18.947], [4.242, 0.26, 16.557], [3.412, 8.017, 23.824], [1.901, 8.938, 18.174], [-0.09, 8.02, 23.831], [8.66, 5.356, 22.727], [1.686, 0.525, 20.638], [5.162, 1.472, 24.184], [6.911, 8.016, 23.828], [3.409, 1.511, 22.232], [8.644, 10.58, 20.585], [6.913, 9.484, 22.433], [5.162, 6.722, 24.197], [6.256, 2.992, 20.403], [-0.091, 2.768, 23.822], [9.804, 10.53, 15.028], [5.162, 10.6, 22.714], [-0.087, 6.767, 22.246], [8.658, 9.167, 24.256], [1.659, 10.603, 22.72], [5.158, 3.914, 24.244], [6.877, 10.14, 19.382], [2.258, 7.126, 18.863], [7.513, 2.093, 14.171], [6.649, 8.363, 15.538], [1.659, 1.476, 24.188], [8.659, 10.604, 22.721], [6.716, 6.431, 19.58], [1.664, 5.357, 22.722], [1.699, 5.45, 20.628], [8.657, 1.473, 24.195], [7.151, 6.654, 17.497], [7.091, 8.283, 19.906], [5.702, 0.566, 15.255], [4.864, 2.088, 13.754], [6.973, 1.689, 19.248], [0.33, 6.913, 12.591], [4.18, 2.139, 17.329], [9.699, 6.391, 15.665], [1.245, 1.541, 14.257], [9.594, 10.547, 16.885], [8.642, 7.414, 11.991], [0.157, 0.882, 18.083], [8.428, 1.485, 16.553], [8.449, 3.053, 15.387], [2.215, 7.601, 10.752], [3.473, 8.777, 16.654], [4.848, 6.854, 18.744], [7.417, 4.51, 15.392], [4.413, 5.384, 13.374], [8.762, 8.122, 14.1], [3.002, 0.09, 18.432], [0.526, 8.061, 14.608], [7.347, 10.036, 14.123], [0.72, 4.946, 16.421], [10.004, 3.326, 14.548]]}, "notes_on_the_results": {"known_limit": "Where our DFT code holds a lanthanide's 4f shell in the core, it uses pslibrary's PAW files with an added f projector. That projector was set by agreement with VASP, so a repeat in VASP isn't wholly independent. "}, "run_times": ["melt and quench of 2 cells with the learned potential PET-MAD, 64 runs (167 atoms): 3,200 to 5,192 s each on 4 vCPUs (AMD EPYC, Intel Xeon).", "r²SCAN relaxation in our DFT code, 128 runs (167 atoms): 168 to 844 s each on 16 vCPUs (AMD EPYC, Intel Xeon).", "HSE06 single point in our DFT code, 4 runs (167 atoms): 476 to 1,114 s each on 16 vCPUs (AMD EPYC, Intel Xeon)."]}